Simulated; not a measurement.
{"material": "amorphous Ge₃₂Se₆₈", "family": "selector and phase-change alloys", "design": {"base": "Se", "second": "Ge", "second_percent": 32, "third": null, "third_percent": 0, "fourth": null, "fourth_percent": 0}, "nominal_atomic_percent": {"Ge": 32.0, "Se": 68.0}, "method": "One cell of this glass, which learned potentials quenched from the melt and DFT then relaxed. One cell's values scatter about the glass's. The melts were cooled under a load, which was chosen to bring six trial glasses near their measured densities. So fast a quench leaves more disorder than a real glass has, and the composition may really crystallise or unmix. VASP then calculated the cells in r²SCAN+rVV10 at one k-point, without spin. A cell counts as relaxed if no force is over 0.15 eV/Å. A learned potential proposes how the ions follow a strain or a field, and directions in which it slides are pinned. That can leave one cell's modulus a fifth too high. The moduli are Voigt's averages, an upper bound. Neighbours are counted within 0.4 Å of the sum of their covalent radii but not across four-membered rings, and their means are over the atoms. The mean bond length averages each kind of bond's median. The formation energy is from the elements' crystals and molecules, whose runs had their own cutoff and k-meshes, with no correction. The electrons' responses are plain r²SCAN's. The spectrum is of independent electrons on a finer mesh, with the empty bands raised by HSE06's shift. Tauc's line is fitted where α is 100,000 to 400,000 per cm. The index is at 1550 nm, from that spectrum alone. The index leaves out the defects' absorption, below the Tauc gap or under 0.25 eV in r²SCAN. A nearly gapless cell's index can be a fifth from the others'.", "check_against_measurements": {"summary": "Against measurements on chalcogenide films and glasses, this method's mean error, and its root-mean-square error in a change, were: density 3% low and 4% (32 cases, and 1 with no value); Young's modulus 14% low and 20% (32 cases); index 7% high and 11% (18 cases); dielectric constant κ 4% high and 24% (8 cases, and 2 with no value); Tauc gap 22% low and 29% (27 cases). Over amorphous materials of all sorts, they were 1% high and 2% for 50 bond lengths, and 1% high and 13% for 53 coordination numbers. Between like materials the Tauc gap did no better than predicting no change. There were too few cases to judge dielectric constant κ. No formation energy or thermal conductivity was compared.", "properties": {"density": {"bar": "met", "least_change_taken_as_resolved": "10%"}, "Young's modulus": {"bar": "missed, with an error in a change of 20%, against a bar of 13% and 44% for predicting no change", "least_change_taken_as_resolved": "22%"}, "refractive index": {"bar": "missed, with an error in a change of 11%, against a bar of 3.5% and 22% for predicting no change", "least_change_taken_as_resolved": "13%"}, "mean bond length": {"bar": "missed, with an error in a change of 2.7% among films, against a bar of 2% and 22% for predicting no change", "least_change_taken_as_resolved": "4%"}, "mean coordination number": {"bar": "missed, with an error in a change of 13% (15% among films), against a bar of 10% and 69% for predicting no change", "least_change_taken_as_resolved": "17%"}}, "failed": {"Tauc gap, between like materials": "an error in a change of 29%, against a bar of 9% and 24% for predicting no change"}}, "atoms_in_the_cell": {"Ge": 32, "Se": 68}, "density_g_per_cm3": 4.204, "youngs_modulus_gpa": 19.169, "mean_coordination": 2.64, "mean_bond_length_angstrom": 2.382, "formation_energy_ev_per_atom": -0.191, "static_dielectric_constant": 9.183, "refractive_index": 2.537, "tauc_gap_ev": 1.48, "bulk_modulus_gpa": 13.188, "shear_modulus_gpa": 7.621, "electronic_dielectric_constant": 6.513, "hse06_gap_between_levels_at_gamma_ev": 0.72, "failures": [], "structure_from_the_learned_potential": {"cubic_cell_side_angstrom": 14.442, "positions_angstrom": {"Ge": [[13.928, 14.189, 14.101], [8.458, 10.17, 1.425], [13.446, 5.666, 11.028], [8.973, 11.876, 12.827], [0.051, 3.223, 8.532], [5.151, 0.589, 10.297], [7.314, 5.109, 14.194], [10.487, 14.343, 13.969], [3.141, 11.979, 2.821], [9.473, 7.236, 1.781], [10.729, 6.746, 5.323], [0.856, 6.15, 3.49], [5.06, 2.724, 12.635], [6.859, 0.386, 6.982], [2.69, 8.426, 6.842], [0.856, 11.11, 5.451], [5.527, 5.041, 3.173], [10.136, 9.763, 7.217], [7.945, 9.778, 9.937], [13.233, 1.232, 5.846], [2.25, 11.854, 14.272], [13.66, 1.287, 2.203], [5.59, 1.696, 4.548], [12.282, 12.724, 6.005], [0.304, 5.802, 14.357], [4.313, 9.396, 9.764], [2.352, 1.459, 9.324], [7.543, 4.615, 6.351], [5.536, 6.822, 7.778], [10.556, 7.512, 10.42], [3.881, 5.931, 0.051], [6.731, 12.751, 3.748]], "Se": [[1.977, 2.566, 7.271], [9.657, 5.431, 7.051], [11.653, 8.384, 12.358], [12.987, 7.218, 0.623], [12.966, 6.79, 6.245], [0.854, 4.473, 1.782], [9.677, 11.221, 10.646], [11.666, 8.593, 8.583], [7.854, 13.013, 5.869], [5.013, 0.338, 12.654], [0.825, 1.523, 0.45], [6.095, 0.363, 2.674], [0.513, 12.528, 12.803], [7.4, 8.268, 2.371], [6.846, 6.218, 4.744], [5.822, 6.798, 13.509], [12.463, 2.955, 7.327], [7.317, 0.363, 9.324], [8.785, 12.137, 2.724], [3.323, 6.235, 6.659], [6.931, 3.817, 1.716], [10.134, 9.022, 4.972], [14.0, 13.879, 7.202], [10.929, 12.008, 14.165], [2.107, 7.125, 13.511], [3.818, 10.848, 12.84], [13.97, 4.986, 5.202], [13.076, 10.979, 4.632], [11.366, 0.181, 4.862], [0.267, 1.637, 10.335], [1.985, 13.027, 4.613], [0.87, 8.86, 8.331], [3.976, 6.625, 2.354], [4.6, 0.533, 6.36], [13.767, 7.996, 11.444], [0.383, 1.885, 4.203], [10.009, 1.171, 1.509], [9.506, 5.952, 14.182], [7.824, 2.289, 5.489], [3.546, 3.541, 14.238], [6.006, 10.875, 10.633], [2.418, 10.18, 10.984], [8.43, 14.194, 12.818], [0.582, 5.395, 9.267], [10.646, 9.25, 1.302], [10.696, 12.058, 7.603], [7.31, 3.446, 12.457], [13.164, 13.439, 1.779], [5.167, 10.969, 3.645], [3.393, 13.773, 9.321], [7.345, 10.462, 13.796], [14.021, 7.972, 2.603], [12.276, 0.733, 12.687], [7.838, 9.603, 7.597], [1.899, 9.109, 4.705], [4.386, 9.97, 7.456], [11.767, 2.68, 1.698], [6.153, 4.386, 8.167], [11.208, 5.222, 10.356], [4.652, 7.141, 10.125], [4.09, 3.432, 4.153], [3.505, 13.49, 1.025], [0.826, 11.173, 7.855], [10.499, 5.664, 3.236], [8.223, 7.529, 10.7], [13.856, 4.22, 12.856], [4.23, 2.883, 10.243], [1.784, 10.412, 1.673]]}}, "structure_relaxed_by_dft": {"cubic_cell_side_angstrom": 14.485, "positions_angstrom": {"Ge": [[13.94, 14.269, 14.138], [8.492, 10.189, 1.409], [13.462, 5.655, 11.132], [9.038, 11.87, 12.86], [14.452, 3.204, 8.61], [5.194, 0.632, 10.279], [7.338, 5.071, 14.236], [10.49, 14.353, 14.062], [3.128, 12.115, 2.777], [9.466, 7.236, 1.785], [10.746, 6.761, 5.316], [1.039, 6.005, 3.787], [5.075, 2.691, 12.747], [6.818, 0.469, 6.954], [2.742, 8.481, 6.864], [0.943, 11.15, 5.433], [5.502, 5.129, 3.153], [10.202, 9.755, 7.22], [7.992, 9.821, 9.96], [13.299, 1.205, 5.914], [2.251, 12.004, 14.265], [13.653, 1.282, 2.26], [5.535, 1.785, 4.509], [12.39, 12.69, 5.984], [0.356, 5.717, 14.476], [4.363, 9.49, 9.823], [2.35, 1.5, 9.382], [7.502, 4.704, 6.384], [5.551, 6.859, 7.868], [10.607, 7.573, 10.459], [3.885, 5.885, 14.481], [6.737, 12.87, 3.696]], "Se": [[1.9, 2.582, 7.326], [9.623, 5.475, 7.045], [11.694, 8.404, 12.416], [13.118, 7.056, 0.85], [12.935, 6.566, 6.218], [1.16, 4.441, 1.796], [9.733, 11.262, 10.664], [11.727, 8.556, 8.572], [7.856, 13.169, 5.818], [5.015, 0.285, 12.617], [0.708, 1.621, 0.456], [6.05, 0.433, 2.636], [0.52, 12.666, 12.782], [7.38, 8.296, 2.316], [6.791, 6.299, 4.768], [5.816, 6.636, 13.353], [12.42, 2.807, 7.485], [7.355, 0.423, 9.275], [8.799, 12.177, 2.712], [3.329, 6.261, 6.792], [6.966, 3.874, 1.781], [10.132, 9.046, 4.973], [14.108, 13.85, 7.199], [10.98, 12.012, 14.235], [2.107, 7.048, 13.477], [3.86, 10.996, 12.866], [13.642, 4.758, 4.894], [13.179, 10.879, 4.689], [11.486, 0.127, 4.837], [0.277, 1.602, 10.421], [1.931, 13.135, 4.563], [0.888, 8.938, 8.289], [4.073, 6.736, 2.223], [4.559, 0.583, 6.321], [13.809, 7.991, 11.517], [0.374, 1.896, 4.237], [10.018, 1.077, 1.6], [9.513, 5.958, 14.212], [7.768, 2.352, 5.469], [3.542, 3.489, 14.384], [6.073, 10.959, 10.676], [2.453, 10.228, 11.071], [8.429, 14.178, 12.906], [0.516, 5.377, 9.315], [10.67, 9.244, 1.304], [10.708, 12.075, 7.502], [7.369, 3.31, 12.597], [13.183, 13.472, 1.772], [5.166, 11.1, 3.583], [3.44, 13.875, 9.265], [7.41, 10.434, 13.799], [14.321, 7.883, 2.683], [12.232, 0.745, 12.751], [7.902, 9.653, 7.618], [2.061, 9.199, 4.685], [4.428, 10.046, 7.508], [11.717, 2.643, 1.784], [6.126, 4.392, 8.212], [11.222, 5.263, 10.425], [4.647, 7.227, 10.206], [4.039, 3.536, 4.165], [3.472, 13.658, 0.989], [0.952, 11.254, 7.839], [10.485, 5.659, 3.232], [8.261, 7.576, 10.734], [13.859, 4.184, 12.936], [4.268, 2.912, 10.292], [1.799, 10.53, 1.609]]}}, "run_times": ["melt and quench on a learned NEP in LAMMPS, and an anneal on PET-MAD-S 1.6, 6 runs (100 atoms): 703 to 922 s each on 4 vCPUs (Intel Xeon).", "r²SCAN+rVV10 relaxation in VASP, 6 runs (100 atoms): 355 to 1,779 s each on 16 vCPUs (AMD EPYC, Intel Xeon).", "r²SCAN response to a field in VASP, 4 runs (100 atoms): 1,090 to 2,233 s each on 16 vCPUs (AMD EPYC, Intel Xeon).", "r²SCAN+rVV10 force constants in VASP, 4 runs (100 atoms): 424 to 701 s each on 16 vCPUs (AMD EPYC, Intel Xeon).", "r²SCAN+rVV10 elastic constants in VASP, 6 runs (100 atoms): 598 to 1,187 s each on 16 vCPUs (AMD EPYC, Intel Xeon).", "HSE06 levels in VASP, 4 runs (100 atoms): 159 to 283 s each on 16 vCPUs (AMD EPYC, Intel Xeon).", "r²SCAN optical spectrum in VASP, 4 runs (100 atoms): 436 to 588 s each on 16 vCPUs (AMD EPYC, Intel Xeon)."]}